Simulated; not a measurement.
{"formula": "FrMnP4O12", "space_group": "P2_1", "property": "relaxed structure and formation energy", "method": {"name": "r²SCAN+U (U = 1.7 eV on Mn)", "program": "dft", "known_error": "On oxides and halides with a U in our tests, it missed measured formation enthalpies by 0.03 eV per atom and volumes by 1% on average."}, "notes": ["DFT took every step of the relaxation. No distortion of lower symmetry was looked for, except any that an order of spins or orbitals brings, so the crystal may be unstable against one.", "The values with spin–orbit coupling rest on a further run, with no atom moved and the spins started along c. All the others leave it out.", "The hull is built from a list of measured and predicted phases of these elements, in the same method. Most of those were relaxed by a learned potential and then loosely by DFT, which in a few left the potential's cell as it was.", "The energies of the metals with a U, and of O₂, F₂ and Cl₂, each have a shift that is fitted to measured formation enthalpies.", "A label such as P1 counts that element's sites, in the structure's order.", "Our list of phases has no other structure of this formula, so none was compared.", "Nearly all the compounds of Fr from which the hull is built are copies of like elements' compounds, so a missing competing phase is likelier than usual.", "Francium has no stable isotope, so this crystal is radioactive.", "In our tests on oxides, the gap in r²SCAN with a U missed measured ones by 0.5 eV on average, and was about as often too wide as too narrow.", "r²SCAN+U can choose the wrong magnetic order, or give one to a crystal that really has none."], "caution": "Some of these results are doubtful; see the notes after them.", "values": {"formation_energy_eV_per_atom": -2.4, "energy_above_hull_meV_per_atom": 0, "band_gap_eV": 1.9, "gap_is_direct": false, "least_direct_gap_eV": 1.93, "density_g_per_cm3": 3.74, "volume_Å3_per_atom": 14.67, "magnetic_order": "ferromagnetic", "kind_of_order_is_decided_in_this_method": false, "net_moment_μB_per_formula_unit": 4.0, "formation_energy_with_spin_orbit_eV_per_atom": -2.4, "band_gap_with_spin_orbit_eV": 1.89, "dimensions_of_bonding": 3, "is_polar": true, "nearest_neighbours_Å": {"P–O": 1.46, "Mn–O": 1.92, "Fr–O": 3.01}, "neighbours": {"Fr": "13 O at 3.01 to 3.82 Å [1 more O at 4.06 Å]", "Mn": "6 O (4 at 1.92 to 1.93 and 2 at 2.20 to 2.22 Å) [MnO₆ octahedron, uneven bonds]", "P1, P2, P3 and P4": "4 O at 1.46 to 1.63 Å", "O1": "1 P at 1.51 Å and 1 Mn at 1.92 Å (P–O–Mn 138°)", "O2, O6 and O7": "1 P at 1.51 to 1.52 Å, 1 Mn at 1.92 to 1.93 Å (P–O–Mn 129 to 138°) and 1 Fr at 3.36 to 3.58 Å", "O3": "1 P at 1.46 Å and 1 Fr at 3.01 Å", "O4 and O5": "1 P at 1.48 Å, 1 Mn at 2.20 to 2.22 Å (P–O–Mn 129 to 130°) and 1 Fr at 3.27 to 3.29 Å", "O8": "1 P at 1.46 Å and 2 Fr at 3.18 and 3.34 Å", "O9, O10, O11 and O12": "2 P at 1.59 to 1.63 Å (124 to 142° apart) and 1 Fr at 3.45 to 3.82 Å"}, "shortest_distances_of_other_pairs_Å": {"Fr–P": 3.91}, "lowest_mixture_of_other_formulas": [{"formula": "MnP3O9", "space_group": "Pccn", "share_of_atoms": 0.722, "formation_energy_eV_per_atom": -2.347, "structure_is_from": "the Materials Project"}, {"formula": "FrPO3", "space_group": "P2_1/c", "share_of_atoms": 0.278, "formation_energy_eV_per_atom": -2.504, "structure_is_by_analogy": true}], "energy_above_that_mixture_meV_per_atom": -9}, "structure": {"cell": {"a": 5.246, "b": 13.649, "c": 7.558, "beta": 102.69}, "sites": [["Fr", "2a", 0.1222, 0.003, 0.3334], ["Mn", "2a", 0.0003, 0.2655, 0.0113], ["P", "2a", 0.2901, 0.681, 0.3602], ["P", "2a", 0.362, 0.3193, 0.3995], ["P", "2a", 0.4969, 0.9051, 0.9244], ["P", "2a", 0.4964, 0.1259, 0.9404], ["O", "2a", 0.1299, 0.2759, 0.2682], ["O", "2a", 0.1397, 0.7624, 0.2452], ["O", "2a", 0.1571, 0.592, 0.3982], ["O", "2a", 0.2391, 0.8961, 0.9715], ["O", "2a", 0.2437, 0.1336, -0.0046], ["O", "2a", 0.2758, 0.6814, 0.9459], ["O", "2a", 0.281, 0.3453, 0.9678], ["O", "2a", 0.3244, 0.3738, 0.5582], ["O", "2a", 0.4014, 0.5153, 0.0495], ["O", "2a", 0.4408, 0.7284, 0.5463], ["O", "2a", 0.4658, 0.1541, 0.733], ["O", "2a", 0.4729, 0.8855, 0.7138]], "relaxed_in": "r²SCAN+U (U = 1.7 eV on Mn)", "before_relaxation": {"source": "a guess, made by putting other elements into another crystal's structure, with its cell estimated from like compounds, by learned potentials and a fit to DFT's volumes", "space_group": "P2_1", "cell": {"a": 5.212, "b": 13.576, "c": 7.401, "beta": 102.04}, "sites": [["Fr", "2a", 0.1207, 0, 0.3327], ["Mn", "2a", 0.0006, 0.2658, 0.014], ["P", "2a", 0.2885, 0.6796, 0.3641], ["P", "2a", 0.3617, 0.3218, 0.405], ["P", "2a", 0.4964, 0.9056, 0.929], ["P", "2a", 0.4972, 0.1258, 0.948], ["O", "2a", 0.1215, 0.2811, 0.2755], ["O", "2a", 0.1335, 0.7606, 0.2475], ["O", "2a", 0.1571, 0.59, 0.4069], ["O", "2a", 0.2352, 0.898, 0.9765], ["O", "2a", 0.2403, 0.1322, 0.0029], ["O", "2a", 0.2782, 0.6834, 0.9375], ["O", "2a", 0.2858, 0.3424, 0.965], ["O", "2a", 0.3354, 0.3757, 0.5715], ["O", "2a", 0.3947, 0.5152, 0.0388], ["O", "2a", 0.4445, 0.7285, 0.5499], ["O", "2a", 0.469, 0.1524, 0.7357], ["O", "2a", 0.475, 0.8885, 0.7134]]}}, "notes_on_the_results": {"notes": ["Another state ties with parallel spins, which are shown by convention.", "The lowest orders that were compared lie within 1 meV per magnetic atom of each other, so in this method the crystal would order only below about 10 K, if at all, unless other pairs of spins couple more strongly.", "Through its 6 O, Mn shares corners with 6 P. Through their 4 O, P1 and P2 each share corners with 1 Mn and 2 P (P–O–P 124 to 135°). Through their 4 O, P3 and P4 each share corners with 2 Mn and 2 P (P–O–P 124 to 142°). That count leaves out Fr.", "The formation energy is relative to bcc Fr (a calculated form, as the solid has never been made), Mn's fitted energy, black P (measured enthalpies usually start from red P or else from white P, which lies higher) and O₂'s fitted energy.", "The relaxed crystal is itself among the listed phases, one built by analogy with a form of CsMnP₄O₁₂.", "The magnetic order is undecided, since the lowest states are too close to rank with confidence.", "Occupations of the d shells' natural orbitals, out of 1 for each spin, with U = 1.7 eV on Mn: Mn, majority 1.00, 0.99 × 3, 0.40 and minority 0.23, 0.13, 0.07, 0.06 × 2.", "The electrons with a U may settle in several states, and this is the lowest that a search found in this cell.", "The band gap is indirect, from the zone-boundary point k = (0, 0, 0.5) to the zone-boundary point k = (0.5, 0, −0.5). Both edges of the gap belong to the majority spin. The least direct gap within one spin lies at Γ. Here k is in the reciprocal axes of the conventional cell."]}, "run_times": {"relaxation_and_ground_state": ["r²SCAN+U single point, 21 runs (spin-polarised): from 44 s (36 atoms, 20 k-points, light settings) to 5.7 min (72 atoms, 40 k-points) on 16 vCPUs (Intel Xeon), summing to 38 min.", "r²SCAN+U single point, 2 runs (36 atoms, 12 k-points, spin-polarised, light settings): 1.7 to 2.5 min each on 4 vCPUs (Intel Xeon).", "r²SCAN+U search for the lowest filling of the orbitals, 2 runs (36 atoms, 6 k-points, spin-polarised, light settings): 68 s to 2.6 min each on 4 vCPUs (Intel Xeon).", "r²SCAN+U relaxation (36 atoms, 24 k-points, spin-polarised, 9 steps): 5.8 min on 16 vCPUs (Intel Xeon).", "r²SCAN+U single point with band energies, 3 runs (36 atoms, spin-polarised): from 93 s (12 k-points, bands at 14 k-points) to 7.2 min (80 k-points, bands at 58 k-points) on 16 vCPUs (Intel Xeon), summing to 14 min.", "r²SCAN+U+SOC single point with band energies (36 atoms, 12 k-points, bands at 14 k-points): 4.7 min on 16 vCPUs (AMD EPYC).", "Together these used 17 vCPU-hours."]}}